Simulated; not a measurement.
{"formula": "Ag2AuZn7", "space_group": "Cm", "property": "relaxed structure and formation energy", "method": {"name": "r²SCAN", "program": "dft", "known_error": "On alloys and other crystals with few anions or none in our tests, it missed measured formation enthalpies by 0.05 eV per atom and volumes by 1.5% on average. Its competing phases and elements may have used any of our builds. Put on one zero, their energies agreed within 0.13 meV per atom in nine of ten, but about one magnetic run in fifty ended in another state."}, "notes": ["The values with spin–orbit coupling rest on a further run, with no atom moved. All the others leave it out.", "The hull is built from a list of measured and predicted phases of these elements, in the same method. Most of those were relaxed by a learned potential and then loosely by DFT, which in a few left the potential's cell as it was.", "In our tests the cohesive energies of 22 transition metals missed by 0.4 eV per atom on average, and a compound carries its elements' errors in proportion.", "The states at the Fermi level are averaged over about 0.1 eV.", "A label such as Ag1 counts that element's sites, in the structure's order.", "The formation energy is relative to fcc Ag, fcc Au and hcp Zn.", "Our list of phases has no other structure of this formula, so none was compared."], "structure": {"cell": {"a": 8.337, "b": 4.246, "c": 9.528, "beta": 110.99}, "sites": [["Ag", "2a", 0, 0, 0], ["Ag", "2a", 0.0245, 0, 0.318], ["Au", "2a", 0.0325, 0, 0.6374], ["Zn", "2a", 0.2779, 0, 0.9262], ["Zn", "2a", 0.3173, 0, 0.5467], ["Zn", "2a", 0.3228, 0, 0.2531], ["Zn", "2a", 0.5221, 0, 0.8211], ["Zn", "2a", 0.7245, 0, 0.0888], ["Zn", "2a", 0.7258, 0, 0.3749], ["Zn", "2a", 0.7479, 0, 0.6965]], "relaxed_in": "r²SCAN", "before_relaxation": {"source": "a calculated one from the Alexandria database", "space_group": "Cm", "cell": {"a": 8.467, "b": 4.323, "c": 9.705, "beta": 111.9}, "sites": [["Ag", "2a", 0, 0, 0], ["Ag", "2a", 0.0237, 0, 0.3188], ["Au", "2a", 0.0321, 0, 0.6376], ["Zn", "2a", 0.2788, 0, 0.9277], ["Zn", "2a", 0.3199, 0, 0.5459], ["Zn", "2a", 0.3251, 0, 0.2553], ["Zn", "2a", 0.5201, 0, 0.8206], ["Zn", "2a", 0.7223, 0, 0.0888], ["Zn", "2a", 0.7221, 0, 0.3727], ["Zn", "2a", 0.7467, 0, 0.6966]]}}, "values": {"formation_energy_eV_per_atom": -0.033, "energy_above_hull_meV_per_atom": 68, "cohesive_energy_eV_per_atom": 1.98, "band_gap_eV": 0.0, "states_at_fermi_level_per_eV_per_atom": 0.25, "unenhanced_sommerfeld_coefficient_mJ_per_K2_per_mol_of_atoms": 0.59, "density_g_per_cm3": 9.18, "volume_Å3_per_atom": 15.74, "magnetic_order": "none", "formation_energy_with_spin_orbit_eV_per_atom": -0.038, "band_gap_with_spin_orbit_eV": 0.0, "states_at_fermi_level_with_spin_orbit_per_eV_per_atom": 0.25, "dimensions_of_bonding": 3, "is_polar": true, "nearest_neighbours_Å": {"Zn–Zn": 2.5, "Ag–Zn": 2.63, "Au–Zn": 2.63}, "neighbours": {"Ag1": "10 Zn at 2.65 to 2.90 Å and 1 Ag at 2.96 Å", "Ag2": "8 Zn at 2.63 to 2.77 Å, 1 Ag at 2.96 Å and 1 Au at 3.02 Å", "Au": "10 Zn at 2.63 to 2.87 Å and 1 Ag at 3.02 Å", "Zn1": "8 Zn at 2.57 to 3.00 Å, 3 Ag (1 at 2.65 and 2 at 2.74 Å) and 1 Au at 2.78 Å", "Zn2": "6 Zn at 2.56 to 2.81 Å, 1 Ag at 2.63 Å and 3 Au (2 at 2.71 and 1 at 2.80 Å)", "Zn3": "7 Zn at 2.59 to 3.14 Å and 4 Ag (2 at 2.64, 1 at 2.77 and 1 at 2.90 Å)", "Zn4": "8 Zn (4 at 2.50 to 2.57 and 4 at 2.92 to 3.03 Å), 2 Ag at 2.77 Å and 2 Au at 2.77 Å [cuboctahedron]", "Zn5": "6 Zn at 2.50 to 2.76 Å and 4 Ag (1 at 2.67, 1 at 2.72 and 2 at 2.76 Å)", "Zn6": "7 Zn at 2.62 to 3.14 Å, 3 Ag (2 at 2.64 and 1 at 2.73 Å) and 1 Au at 2.87 Å", "Zn7": "8 Zn at 2.56 to 3.03 Å, 3 Au (1 at 2.63 and 2 at 2.71 Å) and 1 Ag at 2.90 Å"}, "lowest_mixture_of_other_formulas": [{"formula": "AgZn2", "space_group": "Fd-3m", "share_of_atoms": 0.6, "formation_energy_eV_per_atom": -0.048, "structure_is_by_analogy": true}, {"formula": "AuZn3", "space_group": "Pm-3n", "share_of_atoms": 0.4, "formation_energy_eV_per_atom": -0.18, "structure_is_from": "the Materials Project"}], "energy_above_that_mixture_meV_per_atom": 68}, "notes_on_the_results": {"notes": ["DFT reaches this structure both by itself and after a learned potential has taken the relaxation's first steps. No distortion of lower symmetry was looked for, except any that an order of spins or orbitals brings, so the crystal may be unstable against one.", "No lower state came from starting with parallel spins."]}, "run_times": {"relaxation_and_ground_state": ["The learned potential PET-MAD, first guess at the structure, which DFT may not use (10 atoms): 9 s on 4 vCPUs (AMD EPYC).", "r²SCAN single point, 3 runs (10 atoms): from 18 s (64 k-points, spin-polarised) to 19 s (240 k-points, light settings) on 4 vCPUs (AMD EPYC), summing to 56 s.", "r²SCAN single point, 3 runs (10 atoms): from 11 s (240 k-points, spin-polarised, light settings) to 15 s (648 k-points) on 16 vCPUs (AMD EPYC), summing to 38 s.", "r²SCAN relaxation, 3 runs (10 atoms): from 11 s (100 k-points, 6 steps) to 40 s (648 k-points, 5 steps) on 16 vCPUs (AMD EPYC), summing to 75 s.", "r²SCAN single point with band energies (10 atoms, 288 k-points, bands at 418 k-points): 31 s on 16 vCPUs (AMD EPYC).", "r²SCAN single point with density of states (10 atoms, 144 k-points, 1,152-point k-mesh for the density of states): 20 s on 16 vCPUs (AMD EPYC).", "r²SCAN+SOC single point with density of states (10 atoms, 144 k-points, 1,152-point k-mesh for the density of states): 73 s on 16 vCPUs (AMD EPYC).", "Together these used 68 vCPU-minutes."]}}